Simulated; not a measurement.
{"formula": "YOF", "space_group": "Pnma", "property": "point defect", "of": {"defect": "S on F's site"}, "method": {"name": "HSE06 supercell at one k-point, with the atoms held where r²SCAN left them after a search in PBEsol, and corrected for its size", "program": "VASP 6.6.1, with our DFT code for the band gap and the permittivities, and pydefect 0.10.1 for the correction"}, "notes": ["Charges from +3 to −1 were calculated, in a supercell of 96 atoms whose images lie 11.0 Å apart. There, at one mean-value k-point, away from Γ, VASP relaxed 17 defect structures with PBEsol, and then, with r²SCAN, the best at each charge that the defect held. A relaxation stops, often at its first step in the second functional, once it is predicted to gain under 4 meV more in the first or 8 meV in the second, and that gain is counted. One that runs out of steps may have up to 50 meV left. The size correction (after Kumagai and Oba) uses a static permittivity of 8.4 to 13.8 by axis.", "The remaining notes are on the crystal's structure and ground state.", "The gap in r²SCAN is typically 20 to 30% too narrow, by our tests."], "caution": "Some of these results are doubtful; see the notes after them.", "structure": {"cell": {"a": 10.961, "b": 3.697, "c": 4.064}, "sites": [["Y", "4c", 0.1014, 0.25, 0.2467], ["O", "4c", 0.0165, 0.25, 0.7449], ["F", "4c", 0.2736, 0.25, 0.5884]], "relaxed_in": "r²SCAN", "starting_structure": "a calculated one from the Alexandria database"}, "values": {"host_band_gap_eV": 6.66, "stable_charges": [3, 1, -1], "further_charges_may_be_stable": true, "transition_levels": [{"charges": "+3/+1", "above_valence_band_eV": 1.43, "below_conduction_band_eV": 5.23}, {"charges": "+1/-1", "above_valence_band_eV": 2.26, "below_conduction_band_eV": 4.4}]}, "ground_state": {"method": "r²SCAN", "program": "our DFT code", "energy_above_hull_meV_per_atom": 19, "magnetic_order": "none"}, "notes_on_the_results": {"notes": ["VASP then ran HSE06 on five of the defect's structures and on the perfect cell, with the atoms held. Those are the states that were stable in r²SCAN or might become so, and the hybrid hasn't tested any other charge. The valence-band top is the perfect cell's highest level, moved by r²SCAN's step from its k-point to the true top, and the gap of 6.7 eV is HSE06's by our DFT code.", "As the Fermi level rises through the gap, the defect's charge goes from +3 to +1, then −1. (+3/+1) lies 1.43 eV above the valence-band top and 5.23 eV below the conduction-band bottom. It takes more than one electron at once (negative U), and there the charge +2 lies 0.71 eV higher. (+1/−1) lies 2.26 eV above the valence-band top and 4.40 eV below the conduction-band bottom. It takes more than one electron at once (negative U), and there the charge 0 lies 0.41 eV higher.", "Counting from the valence-band top, the study from r²SCAN's energies, in the same gap, has (+3/+1) at 1.35 eV; (+1/−1) at 2.19 eV.", "At a charge of −1, it has 4 Y at 2.53 to 2.81 Å, 2 O at 2.88 to 3.05 Å and 4 F at 2.93 to 3.07 Å, where F had 3 Y at 2.34 to 2.39 Å, 2 O at 2.75 to 2.89 Å and 4 F at 2.80 Å, and lies 0.3 Å off the site. At a charge of +1, it has 1 O at 1.72 Å and 2 F at 2.86 Å, where F had 3 Y at 2.34 to 2.39 Å, 1 O at 2.75 Å and 4 F at 2.80 Å (of which 3 Y are now 2.60 to 2.75 Å away, 1 O is now 2.99 Å away and 2 F are now 3.10 Å away), and lies 0.6 Å off the site. At a charge of +3, it has 2 O at 1.61 to 1.64 Å, 2 F at 2.49 to 2.84 Å and 1 Y at 2.56 Å, where F had 3 Y at 2.34 to 2.39 Å, 1 O at 2.75 Å and 4 F at 2.80 Å (of which 2 Y are now 3.00 to 3.20 Å away and 2 F are now 3.79 to 3.93 Å away), and lies 1.5 Å off the site, and one O atom has moved 0.9 Å towards the defect's site.", "At a charge of +3, HSE06 leaves a force of 0.7 eV/Å, net of any in the perfect cell, on an atom, so that state might gain up to some tenths of an eV by relaxing.", "No charge more positive than +3 was calculated, though it may reach one, so a level may be missing. Only the nearest neighbours are listed, so longer bonds may be left out.", "HSE06 often makes so wide a gap too narrow, by a few tenths of an eV or, in the widest, by over 2 eV, so levels may lie further from one edge or both than is given, and one just inside the true gap may be missed.", "The remaining notes are on the crystal's structure and ground state.", "The crystal lies 19 meV per atom above another structure of this formula, a measured one (COD 2106385) in space group R-3m."], "on_the_method": {"known_error": "Only two deep acceptors' levels were checked, which were 0.06 and 0.13 eV deeper than measured."}}, "run_times": {"this_property": ["Our DFT code, r²SCAN single point (12 atoms, 60 k-points): 7 s on 4 vCPUs (AMD EPYC).", "Our DFT code, HSE06 single point (12 atoms, 36 k-points): 25 s on 16 vCPUs (AMD EPYC).", "Our DFT code, r²SCAN single point with band energies (12 atoms, 120 k-points, bands at 4 k-points): 13 s on 4 vCPUs (AMD EPYC).", "Our DFT code, r²SCAN DFPT Γ-point phonons, permittivity and Born charges with their ground state (12 atoms, 60 k-points, further k-points of its own for the field's response): 19 s on 16 vCPUs (AMD EPYC).", "pydefect, finite-size charge corrections, 22 runs: 2 to 3 s each on 4 vCPUs, summing to 52 s.", "Its runs, timed or not, include those on the perfect crystal, and the semilocal search for the defect's structures."]}}